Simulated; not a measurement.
{"formula": "Sr2Cr2O7", "space_group": "C2/m", "property": "magnetic ground state among collinear orders", "method": {"name": "r²SCAN+U (U = 1 eV on Cr)", "program": "our DFT code", "known_error": "On oxides and halides with a U in our tests, it told rightly whether a magnet has a net moment or is an antiferromagnet in 158 of 184, missed measured ordered moments by 0.3 μB on average, and gave an order to 10 of 11 that really have none. Its competing phases and elements may have used any of our builds. Put on one zero, their energies agreed within 0.13 meV per atom in nine of ten, but about one magnetic run in fifty ended in another state."}, "notes": ["The moments are spins alone, and a site's is that within a sphere whose radius is about 0.4 of its atom's shortest bond.", "A label such as O1 counts that element's sites, in the structure's order."], "caution": "Some of these results are doubtful; see the notes after them.", "structure": {"cell": {"a": 7.51, "b": 9.754, "c": 4.964, "beta": 100.71}, "sites": [["Sr", "4g", 0, 0.3025, 0], ["Cr", "4i", 0.2161, 0, 0.4175], ["O", "2c", 0, 0, 0.5], ["O", "4i", 0.3661, 0, 0.7117], ["O", "8j", 0.2366, 0.1421, 0.2338]], "relaxed_in": "r²SCAN+U (U = 1 eV on Cr)", "starting_structure": "a calculated one from the Alexandria database"}, "values": {"magnetic_order": "antiferromagnetic", "kind_of_order_is_decided_in_this_method": false, "net_moment_μB_per_formula_unit": 0.0, "site_moments_μB": {"Cr": [0.79, -0.79], "O1": [0.1, -0.1]}, "list_of_orders": [{"order": "the ground state's order (spins opposed in none of the Cr–Cr pairs at 3.49 Å, none at 4.19 Å, all at 4.77 Å and all at 4.96 Å)", "energy_meV_per_magnetic_atom": -0.7}, {"order": "spins opposed in none of the Cr–Cr pairs at 3.49 Å, all at 4.19 Å, all at 4.77 Å and 3/4 at 4.96 Å", "energy_meV_per_magnetic_atom": -0.3}, {"order": "spins opposed in none of the Cr–Cr pairs at 3.49 Å, none at 4.19 Å, all at 4.77 Å and half at 4.96 Å", "energy_meV_per_magnetic_atom": -0.3}, {"order": "parallel spins", "energy_meV_per_magnetic_atom": 0}, {"order": "spins opposed in all of the Cr–Cr pairs at 3.49 Å, none at 4.19 Å, all at 4.77 Å and 1/4 at 4.96 Å", "energy_meV_per_magnetic_atom": 68}]}, "ground_state": {"method": "r²SCAN+U", "program": "our DFT code", "energy_above_hull_meV_per_atom": 111}, "repeats": [{"of": "relaxation and ground state", "report": ["VASP relaxed Sr₂Cr₂O₇ again in r²SCAN+U, from our DFT code's structure and magnetic order, with VASP's own PAW files. Our DFT code's values are in brackets.", "It has space group C2/m, with a = 7.524 Å (7.510 Å), b = 9.737 Å (9.754 Å), c = 4.968 Å (4.964 Å), β = 100.68° (100.71°), and no atom shifted by more than 0.008 Å within the cell.", "Formation energy: −2.457 eV per atom (−2.453).", "Volume: 16.26 Å³ per atom (16.24).", "Gap: 0.66 eV (0.51).", "Largest site moment: 0.78 μB (0.79).", "VASP's U acts within its atomic spheres, on other orbitals than our DFT code's, so the codes differ more than they would without a U. VASP's fitted energies for Cr and O were matched to our DFT code's results, so the formation energies agree partly by construction.", "The repeat ended in the magnetic order that it was started in.", "VASP can't search for the lowest filling of the d orbitals, so it was started from the one that our DFT code found, and kept that. Started from free atoms instead, it finds the same filling."], "run_times": {"this_calculation": ["The learned potential PET-OMat, finite-difference Hessian to precondition DFT's relaxation (22 atoms): 11 s on 4 vCPUs (AMD EPYC).", "VASP, r²SCAN+U relaxation (22 atoms, 160 k-points, spin-polarised, 7 steps): 1.8 h on 32 vCPUs (AMD EPYC).", "VASP, r²SCAN+U single point (22 atoms, 160 k-points, spin-polarised): 51 min on 16 vCPUs (Intel Xeon).", "VASP, r²SCAN+U single point with band energies (22 atoms, 160 k-points, bands at 174 k-points, spin-polarised): 53 min on 32 vCPUs (AMD EPYC).", "Together these used 99 vCPU-hours."]}}], "notes_on_the_results": {"notes": ["By their coarse meshes of k-points, the list's energies can be several meV off.", "The magnetic order is undecided, since the lowest states are too close to rank with confidence. One of them has a net moment of 2.0 μB per formula unit, and the values are for another. Spins are parallel out to 4.19 Å, and opposed in all of the Cr–Cr pairs at 4.77 Å and in all at 4.96 Å. The pairs that O bridges at over 140° are Cr–O–Cr at 3.49 Å (180°), all parallel.", "This is the lowest state found from 20 collinear starts. The list's distances and energies, per Cr, are from rougher runs with fewer k-points, on the structure relaxed from parallel spins. With the two compared states relaxed and with the full k-points, this state lies 0.7 meV per Cr below parallel spins. The gap depends on the order: in r²SCAN+U and on the same k-points, another state, with a net moment of 2.0 μB per formula unit, has a gap that is 0.25 eV narrower. The list leaves out further states, from 0.0 up.", "In its magnetic order, a distortion shifts atoms by up to 0.02 Å, which is averaged out in the structure that is given.", "The electrons with a U may settle in several states, and this is the lowest that a search found in this cell.", "In our tests on oxides of tetravalent or pentavalent Cr, so narrow a gap in r²SCAN with a U was typically a quarter of HSE06's. So it may be several times too narrow, though the only one that we could set against measurement was too wide."]}}